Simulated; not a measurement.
{"formula": "SrY2O4", "space_group": "Cmcm", "property": "point defect", "of": {"defect": "interstitial Sr"}, "method": {"name": "HSE06 supercell at one k-point, with the atoms held where r²SCAN left them after a search in PBEsol, and corrected for its size", "program": "VASP 6.6.1, with our DFT code for the band gap and the permittivities, and pydefect 0.10.1 for the correction"}, "notes": ["Charges from +2 to 0 were calculated, in a supercell of 70 atoms whose images lie 10.1 Å apart. There, at one mean-value k-point, away from Γ, VASP relaxed seven defect structures with PBEsol, and then, with r²SCAN, the best at each charge that the defect held. A relaxation stops, often at its first step in the second functional, once it is predicted to gain under 4 meV more in the first or 8 meV in the second, and that gain is counted. One that runs out of steps may have up to 50 meV left. The size correction (after Kumagai and Oba) uses a static permittivity of 16.2 to 19.2 by axis.", "The remaining notes are on the crystal's structure and ground state.", "The gap in r²SCAN is typically 20 to 30% too narrow, by our tests."], "caution": "Some of these results are doubtful; see the notes after them.", "values": {"host_band_gap_eV": 4.7, "stable_charges": [2, 1, 0], "further_charges_may_be_stable": true, "transition_levels": [{"charges": "+2/+1", "above_valence_band_eV": 4.58, "below_conduction_band_eV": 0.12, "kind": "shallow donor"}, {"charges": "+1/0", "above_valence_band_eV": 4.67, "below_conduction_band_eV": 0.03, "kind": "shallow donor"}]}, "structure": {"cell": {"a": 3.363, "b": 11.15, "c": 11.096}, "sites": [["Sr", "4c", 0, 0.1128, 0.25], ["Y", "8f", 0, 0.3669, 0.0727], ["O", "4a", 0, 0, 0], ["O", "4c", 0, 0.4545, 0.25], ["O", "8f", 0, 0.2645, 0.6087]], "relaxed_in": "r²SCAN", "starting_structure": "a calculated one from the Alexandria database"}, "ground_state": {"method": "r²SCAN", "program": "our DFT code", "energy_above_hull_meV_per_atom": 32, "magnetic_order": "none"}, "notes_on_the_results": {"notes": ["VASP then ran HSE06 on two of the defect's structures and on the perfect cell, with the atoms held. Those are the states that were stable in r²SCAN or might become so, and the hybrid hasn't tested any other charge. The valence-band top is the perfect cell's highest level, moved by r²SCAN's step from its k-point to the true top, and the gap of 4.7 eV is HSE06's by our DFT code.", "As the Fermi level rises through the gap, the defect's charge goes from +2 to +1, then 0. (+2/+1) is shallow: no deeper state of its electron was found, and a hydrogen-like model with a calculated band mass of 0.72 free-electron masses binds it by roughly 0.12 eV. (+1/0) is shallow: no deeper state of its electron was found, and a hydrogen-like model with a calculated band mass of 0.72 free-electron masses binds it by roughly 0.03 eV. No negative state was found to be stable in the gap.", "Counting from the valence-band top, the study from r²SCAN's energies, in the same gap, has (+2/+1) shallow, about 0.12 eV from the conduction-band bottom by a hydrogen-like model; (+1/0) shallow, about 0.03 eV from the conduction-band bottom by a hydrogen-like model.", "At a charge of +2, it has 6 O at 2.30 to 2.70 Å, and one Y atom has moved 2.5 Å away from it.", "In HSE06 some of the charge is in a band at a charge of +1, so that state is left out.", "No run was made at a negative charge, since the search stops where PBEsol shows no level of the defect's own for more electrons, so such a state isn't ruled out.", "These further numbers aren't settled. A state at a charge of +1 isn't counted, since some of the charge is in a band. If it is counted, then by HSE06's own states, at +2 and +1, (+2/+1) lies 0.04 eV below the conduction-band bottom. The energy of so spread an electron depends on the cell. At its one k-point, the perfect crystal's lowest empty level lies 0.36 eV above the conduction-band bottom, and the electron gains up to 0.13 eV by exchange with itself.", "Only its likeliest places were calculated, so a lower one may have been missed. At a charge of +2 it has pushed one Y so far that it may have taken that atom's site, and left that atom as the interstitial. The two may then cost less apart. Only the nearest neighbours are listed, so longer bonds may be left out.", "A shallow level's depth isn't the hybrid's own, since the model takes its mass and permittivity from the study in r²SCAN. HSE06 often makes so wide a gap too narrow, by a few tenths of an eV or, in the widest, by over 2 eV, so levels may lie further from one edge or both than is given, and one just inside the true gap may be missed.", "The remaining notes are on the crystal's structure and ground state.", "The crystal lies 32 meV per atom above another structure of this formula, a measured one (COD 2002282) in space group Pnma."], "on_the_method": {"known_error": "This sort of defect wasn't checked systematically, but donors' levels deeper than 0.1 eV were 0.3 eV from measured ones on average, and anion vacancies' 0.5 eV."}}, "run_times": {"this_property": ["Our DFT code, r²SCAN single point (14 atoms, 48 k-points): 9 s on 4 vCPUs (AMD EPYC).", "Our DFT code, HSE06 single point with band energies (14 atoms, 24 k-points, bands at 1 k-point): 30 s on 16 vCPUs (AMD EPYC).", "Our DFT code, r²SCAN single point with band energies (14 atoms, 96 k-points, bands at 4 k-points): 13 s on 4 vCPUs (AMD EPYC).", "Our DFT code, r²SCAN DFPT Γ-point phonons, permittivity and Born charges with their ground state (14 atoms, 48 k-points, further k-points of its own for the field's response): 28 s on 16 vCPUs (AMD EPYC).", "pydefect, finite-size charge corrections, 9 runs: 2 to 3 s each on 4 vCPUs, summing to 23 s.", "Its runs, timed or not, include those on the perfect crystal, and the semilocal search for the defect's structures."]}}